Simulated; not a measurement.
{"material": "amorphous Ba₀.₇Si₀.₃O₀.₉₅N₀.₂₄ on GaN", "family": "amorphous insulators on GaN and silicon carbide", "design": {"channel": "GaN", "host": "Ba", "guest": "Si", "share": 0.3, "nitrogen": 0.2}, "what": "one cell of amorphous Ba₀.₇Si₀.₃O₀.₉₅N₀.₂₄", "formula": "Ba30N10O41Si13", "method": "Quenched from the melt with the learned potential PET-MAD, which also gave the vibrations, and relaxed with its cell in r²SCAN (our DFT code). The gap with vibrations is from one snapshot, so its difference from the gap at rest is noisy. A gap is at Γ. It passes over one filled level for every 20 anions, and up to as many empty ones that are spread over fewer than ten atoms. The optical permittivity is from r²SCAN in VASP.", "check_against_measurements": {"summary": "Barriers for holes were compared with 18 photoemission values from three groups, mostly of simple oxides on GaN. A change of insulator within one group's values was 0.63 eV off, against 1.03 eV for predicting no change, but among the metal oxides alone it was hardly better than predicting no change. Barriers for electrons failed the same check (1.6 eV off, no better than no change), and oxynitrides, the interface's own dipole and the other properties are unchecked.", "properties": {"barrier for holes": {"bar": "missed, with an error in a change of 0.63 eV, where 0.5 was allowed and predicting no change gives 1.03", "least_change_taken_as_resolved": "0.65 eV"}}, "failed": {"barrier for electrons": "an error in a change of 1.63 eV, against a bar of 0.50 and 1.60 for predicting no change"}}, "known_limit": "Against 12 measured cases on GaN and SiC, ten of this method's conduction edges were within about 0.8 eV, as often high as low. MgO's was about 3 eV too low, and that of an oxide of Al and Ti 1.5 eV too high. So a change in the barrier for electrons between insulators was no better than predicting none.", "caveats": ["By our own rule, a cell is partly crystallised if its cations' strongest Bragg peak is over half a perfect crystal's. Glassy ones have 0.15 to 0.4 of it, and some lie between.", "The hybrid's gaps of these glasses can miss those of real films by about 2 eV either way. Silica's is 9.9 eV against a measured 8.9 (Afanas'ev and Stesmans, 2000), and MgO's barriers on GaN are 2.3 eV for holes and 0.1 for electrons, against a measured 1.2 and 2.8 (Supardan and colleagues, 2019)."], "quench_ps": 13.8, "partly_crystallised": false, "gap_ev": {"r2scan": 2.6, "hse06": 3.251, "dielectric_dependent_pbe0": 3.654, "dielectric_dependent_pbe0_with_vibrations": 3.618}, "cations": {"Ba": {"anions_around": 5.9, "median_bond_angstrom": 2.763}, "Si": {"anions_around": 3.923, "median_bond_angstrom": 1.662}}, "largest_force_left_ev_angstrom": 0.019, "structure_from_learned_potential": {"lattice_angstrom": [[12.19, 0.0, 0.0], [0.0, 12.19, 0.0], [0.0, 0.0, 12.19]], "sites_fractional": [["Ba", 0.6188, 0.9578, 0.174], ["Ba", 0.0156, 0.6531, 0.5906], ["O", 0.5892, 0.693, 0.1169], ["Ba", 0.0098, 0.41, 0.3622], ["Si", 0.3477, 0.488, 0.259], ["N", 0.2209, 0.5373, 0.2187], ["N", 0.0588, 0.7047, 0.1403], ["Ba", 0.161, 0.3039, 0.1018], ["O", 0.3934, 0.5328, 0.3773], ["Si", 0.7745, 0.5855, 0.7949], ["N", 0.1724, 0.3034, 0.5204], ["Si", 0.1113, 0.1962, 0.455], ["Ba", 0.9574, 0.0155, 0.5902], ["Si", 0.5401, 0.5725, 0.0841], ["O", 0.7091, 0.6738, 0.5015], ["O", 0.6507, 0.1666, 0.1103], ["O", 0.4772, 0.581, 0.9668], ["N", 0.111, 0.6736, 0.7706], ["O", 0.61, 0.0121, 0.9596], ["Si", 0.368, 0.8939, 0.2765], ["Ba", 0.8508, 0.5408, 0.1147], ["O", 0.7001, 0.2011, 0.896], ["Ba", 0.0019, 0.7736, 0.9311], ["N", 0.1742, 0.6714, 0.8754], ["Ba", 0.6413, 0.3425, 0.2532], ["O", 0.8118, 0.6719, 0.6927], ["Ba", 0.9133, 0.1153, 0.2731], ["O", 0.4941, 0.2018, 0.952], ["O", 0.4557, 0.8352, 0.8046], ["Si", 0.5021, 0.7985, 0.6863], ["Ba", 0.2246, 0.8496, 0.7523], ["Ba", 0.6183, 0.7636, 0.9184], ["Ba", 0.6592, 0.0035, 0.4842], ["Ba", 0.1303, 0.9216, 0.164], ["O", 0.1937, 0.3872, 0.7331], ["O", 0.1347, 0.857, 0.5353], ["O", 0.4856, 0.9114, 0.3437], ["Ba", 0.3107, 0.5638, 0.7572], ["O", 0.6351, 0.4781, 0.0854], ["O", 0.3716, 0.9771, 0.1688], ["Ba", 0.8335, 0.3322, 0.598], ["Ba", 0.8903, 0.7917, 0.343], ["Ba", 0.0301, 0.4813, 0.8447], ["O", 0.7603, 0.6117, 0.303], ["O", 0.1514, 0.9423, 0.9481], ["N", 0.4168, 0.7392, 0.6012], ["Ba", 0.5322, 0.1821, 0.7065], ["O", 0.3546, 0.355, 0.2545], ["O", 0.4864, 0.381, 0.6917], ["O", 0.0022, 0.4052, 0.0375], ["O", 0.3568, 0.7664, 0.24], ["O", 0.7655, 0.9639, 0.3147], ["Ba", 0.3732, 0.9899, 0.5441], ["Ba", 0.2647, 0.6919, 0.4443], ["Si", 0.115, 0.6243, 0.2325], ["N", 0.6372, 0.819, 0.668], ["O", 0.812, 0.4604, 0.7729], ["O", 0.8419, 0.3305, 0.2325], ["O", 0.658, 0.4703, 0.4395], ["O", 0.0096, 0.0492, 0.8205], ["Ba", 0.3819, 0.3546, 0.499], ["Si", 0.7541, 0.5616, 0.4257], ["Ba", 0.367, 0.0328, 0.9405], ["Ba", 0.8643, 0.2503, 0.0303], ["Si", 0.1468, 0.4097, 0.6073], ["O", 0.3566, 0.0744, 0.7348], ["O", 0.8257, 0.6357, 0.908], ["O", 0.0158, 0.4324, 0.6204], ["Si", 0.0723, 0.0576, 0.9453], ["N", 0.9885, 0.0699, 0.0566], ["O", 0.0645, 0.6272, 0.3554], ["O", 0.8675, 0.5204, 0.4755], ["O", 0.9749, 0.2022, 0.4745], ["Ba", 0.1821, 0.1782, 0.7273], ["Ba", 0.5532, 0.5511, 0.6056], ["Ba", 0.5404, 0.6892, 0.3267], ["Si", 0.6111, 0.1463, 0.9832], ["N", 0.2588, 0.9288, 0.3561], ["O", 0.6415, 0.5921, 0.7947], ["O", 0.1671, 0.1576, 0.9411], ["O", 0.4452, 0.5392, 0.1756], ["N", 0.1615, 0.0745, 0.5051], ["O", 0.7598, 0.1145, 0.6357], ["Ba", 0.7855, 0.0283, 0.8154], ["Ba", 0.5815, 0.402, 0.885], ["O", 0.213, 0.5192, 0.5644], ["Ba", 0.3408, 0.1494, 0.3065], ["Si", 0.1471, 0.9507, 0.4365], ["Ba", 0.2896, 0.6766, 0.0467], ["Si", 0.7458, 0.7557, 0.6074], ["O", 0.4786, 0.1575, 0.4808], ["O", 0.0322, 0.9496, 0.3639], ["O", 0.8348, 0.8403, 0.5577], ["O", 0.1266, 0.2097, 0.3188]]}, "structure_after_r2scan": {"lattice_angstrom": [[11.972, 0.36, -0.273], [0.36, 12.239, -0.072], [-0.273, -0.072, 12.506]], "sites_fractional": [["Ba", 0.6267, 0.9971, 0.1946], ["Ba", 0.0137, 0.6645, 0.5944], ["O", 0.5356, 0.6722, 0.0853], ["Ba", 0.0261, 0.4206, 0.3605], ["Si", 0.355, 0.4768, 0.263], ["N", 0.2281, 0.5343, 0.2171], ["N", 0.0677, 0.7127, 0.1381], ["Ba", 0.1698, 0.3005, 0.0977], ["O", 0.4056, 0.5251, 0.3776], ["Si", 0.7445, 0.611, 0.7757], ["N", 0.1592, 0.2991, 0.5383], ["Si", 0.1038, 0.1959, 0.4665], ["Ba", 0.9287, 0.0164, 0.5431], ["Si", 0.5202, 0.542, 0.0683], ["O", 0.6998, 0.669, 0.4877], ["O", 0.6726, 0.1801, 0.0961], ["O", 0.4411, 0.5204, 0.9633], ["N", 0.1096, 0.68, 0.7776], ["O", 0.6169, 0.0128, 0.9684], ["Si", 0.3724, 0.8877, 0.2888], ["Ba", 0.8521, 0.5367, 0.1102], ["O", 0.7049, 0.1903, 0.886], ["Ba", 0.9996, 0.7834, 0.9424], ["N", 0.1713, 0.6721, 0.8759], ["Ba", 0.651, 0.3479, 0.2391], ["O", 0.7995, 0.6809, 0.6802], ["Ba", 0.9229, 0.1353, 0.2678], ["O", 0.4993, 0.2041, 0.9425], ["O", 0.4758, 0.833, 0.8117], ["Si", 0.5209, 0.7625, 0.7078], ["Ba", 0.24, 0.8387, 0.7621], ["Ba", 0.6302, 0.7873, 0.9541], ["Ba", 0.644, 0.0088, 0.4839], ["Ba", 0.139, 0.9255, 0.1742], ["O", 0.1926, 0.384, 0.7415], ["O", 0.1473, 0.8533, 0.5382], ["O", 0.4991, 0.8927, 0.3459], ["Ba", 0.32, 0.5459, 0.7656], ["O", 0.64, 0.472, 0.0679], ["O", 0.3664, 0.9727, 0.1859], ["Ba", 0.8269, 0.3426, 0.5845], ["Ba", 0.8911, 0.7985, 0.3229], ["Ba", 0.0222, 0.4964, 0.8441], ["O", 0.7681, 0.6099, 0.2966], ["O", 0.1514, 0.945, 0.9556], ["N", 0.4152, 0.7089, 0.6343], ["Ba", 0.5222, 0.1745, 0.7091], ["O", 0.3532, 0.3447, 0.2693], ["O", 0.4847, 0.3795, 0.6828], ["O", 0.0017, 0.4062, 0.0212], ["O", 0.348, 0.7637, 0.249], ["O", 0.7797, 0.0019, 0.3378], ["Ba", 0.3841, 0.9589, 0.5697], ["Ba", 0.274, 0.6856, 0.4579], ["Si", 0.1248, 0.6308, 0.231], ["N", 0.6187, 0.8292, 0.6366], ["O", 0.7482, 0.4825, 0.7445], ["O", 0.8598, 0.3473, 0.2192], ["O", 0.6844, 0.4627, 0.4277], ["O", 0.9964, 0.0841, 0.8591], ["Ba", 0.3656, 0.3456, 0.5026], ["Si", 0.7657, 0.564, 0.4174], ["Ba", 0.3786, 0.0309, 0.9419], ["Ba", 0.8767, 0.2465, 0.0166], ["Si", 0.136, 0.4078, 0.6207], ["O", 0.3485, 0.0625, 0.7428], ["O", 0.8043, 0.6403, 0.8903], ["O", 0.004, 0.4375, 0.6409], ["Si", 0.09, 0.0721, 0.9628], ["N", 0.0367, 0.1055, 0.0838], ["O", 0.073, 0.6366, 0.3483], ["O", 0.8858, 0.5333, 0.4716], ["O", 0.9638, 0.2119, 0.4707], ["Ba", 0.1673, 0.1708, 0.732], ["Ba", 0.5549, 0.5351, 0.5807], ["Ba", 0.5483, 0.6805, 0.2966], ["Si", 0.6213, 0.147, 0.9769], ["N", 0.2722, 0.9293, 0.3756], ["O", 0.6086, 0.6548, 0.7714], ["O", 0.1919, 0.156, 0.9418], ["O", 0.4563, 0.5056, 0.1784], ["N", 0.1503, 0.0708, 0.5145], ["O", 0.7548, 0.1188, 0.6336], ["Ba", 0.7972, 0.0242, 0.8024], ["Ba", 0.5937, 0.3939, 0.869], ["O", 0.1973, 0.5114, 0.569], ["Ba", 0.3372, 0.1398, 0.323], ["Si", 0.1533, 0.9486, 0.4449], ["Ba", 0.2897, 0.6759, 0.0493], ["Si", 0.7311, 0.7606, 0.5868], ["O", 0.4589, 0.1411, 0.5035], ["O", 0.0402, 0.9442, 0.3635], ["O", 0.825, 0.8331, 0.5382], ["O", 0.1276, 0.213, 0.3375]]}, "run_times": ["r²SCAN and HSE06 on the channel's crystal in our DFT code (4 atoms): 11 s on 16 vCPUs (Intel Xeon).", "melt, quench and vibrations of the glass with PET-MAD, 6 runs (94 atoms): 1,918 to 2,191 s each on 4 vCPUs (AMD EPYC).", "r²SCAN relaxation of the glass in our DFT code, 6 runs (94 atoms): 501 to 1,686 s each on 16 vCPUs (AMD EPYC, Intel Xeon).", "levels of the glass in our DFT code, once with HSE06 and twice with dielectric-dependent PBE0, 6 runs (94 atoms): 224 to 385 s each on 16 vCPUs (AMD EPYC, Intel Xeon).", "melt and quench of the insulator on the channel with PET-MAD, 10 runs (285 atoms): 849 to 1,461 s each on 16 vCPUs (AMD EPYC, Intel Xeon).", "r²SCAN relaxation of the stack in our DFT code, 10 runs (375 atoms): 665 to 3,105 s each on 16 vCPUs (AMD EPYC, Intel Xeon)."]}